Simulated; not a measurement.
{"material": "amorphous SiO₂/largely crystalline HfO₂ with an oxide layer of 75% Sn and 25% Mo", "family": "dipole layers between amorphous silica and largely crystalline hafnia", "design": {"dopant": "Sn", "codopant": "Mo", "share": 25}, "added_cations_1e14_per_cm2": {"Mo": 1.81, "Sn": 5.44}, "method": "Learned potentials made this structure. NEP89 quenched the two films, and PET-MAD relaxed them, and then, with every mass set to 25 u, melted the middle of the stack at 5000 K, held it at 3200 K for 4.5 ps, cooled it to 1400 K in 9 ps and then to 100 K, and relaxed it. r²SCAN at 500 eV (PAW, Γ point, dipole correction) then relaxed it for up to 12 steps, towards 0.12 eV/Å. Atoms tagged 0 stayed where the potentials put them, and those tagged 2 moved as one body. The undoped stacks' and crystalline oxides' values were calculated beforehand in the DFT code, with the same PAW files. A threshold shift is the vacuum step of a blank, which is the same stack with a layer of HfO₂, less this stack's.", "check_against_measurements": "This method missed its check: for six elements, differences between mean shifts were 0.32 V off, where 0.25 was allowed and predicting no change gives 0.44. That supports a large change's direction, and not its size. The other quantities are unchecked. No measured shift was compared for Mo. No measured shift was compared for Sn.", "limits": "There is no silicon channel, gate metal or fixed charge, and the layer was put at the interface by hand. The potentials have no explicit long-range electrostatics. PET-MAD's energies favour large dipoles more than r²SCAN's do, so it probably exaggerates differences between layers. The slab's free faces can set its gap. The melt's height is fixed by an assumed volume for each oxide, which the added thickness mostly repeats.", "note": "This is one small glass. Its step scatters from glass to glass by 0.6 to 1.2 V, depending on the layer, so only the mean of many is a prediction. A state's shares are as the DFT code divides it among the atoms, and another division would give other shares.", "zero_of_the_shifts": "The blank only adds HfO₂ to HfO₂, which should shift nothing, yet its vacuum step lies 0.26 ± 0.05 V from that of the stack with no layer, for an unknown cause. So the zero of these shifts is unsure by about that much, and those from the blank were mostly more negative than the measured ones. This layer's mean shift is negative from the blank and positive from the stack with no layer, so the calculation doesn't show which way it moves a threshold.", "threshold_shift_of_all_cells_V": {"mean": -0.128, "standard_error": 0.074, "cells": 120, "mean_from_the_stack_with_no_layer": 0.146}, "r2SCAN": {"vacuum_step_hafnia_less_silica_eV": -1.064, "slab_gap_eV": 2.545, "highest_filled_state_shares": {"O": 0.95, "Si": 0.0, "Hf": 0.05, "Sn": 0.0, "Mo": 0.0}, "lowest_empty_state_shares": {"O": 0.55, "Si": 0.01, "Hf": 0.02, "Sn": 0.27, "Mo": 0.14}, "threshold_shift_V": 0.517, "largest_force_left_eV_per_angstrom": 0.103, "dopants": {"Mo": {"effective_coordination_number": 3.84, "oxygen_bond_angstrom": 1.766, "share_of_its_oxygens_on_Si": 0.0, "share_of_its_oxygens_on_Hf": 0.5}, "Sn": {"effective_coordination_number": 4.44, "oxygen_bond_angstrom": 2.002, "share_of_its_oxygens_on_Si": 0.11, "share_of_its_oxygens_on_Hf": 0.47}}, "Si_O_Si_bridges": 47, "oxygens_on_one_Si": 2, "O_O_bonds": 0}, "structure_from_the_learned_potentials": {"cell_angstrom": [10.5, 10.5, 30.0], "elements": "O O Si Si O O O O O Si O O O Si Si Si O O Si O Si O O Si O Si O Si O O O O O O O Si Si O Si O Si Si Si O O O Si Si O Si O O O O Si O O Si O O O O O O Si O O O O O Si O Hf O O O O Hf Hf Hf O O O O O Hf O Hf O Hf O O O O Hf Hf O O Hf O O O Hf Hf Hf O O O O Hf O O Hf O O Hf Hf O O O O O O O O Hf O Hf O O O O Hf O O O Hf Hf O Hf O O Hf O O O O O Sn O O Mo Mo O O Sn O O O O Sn O O O O Sn Sn Sn O O", "tags": "01011100010100111110101100111011011000000010000101000001101110110101001122121222111121212111222212121112122211222112112212211112111212212221121211111111111111111111111111", "positions_angstrom": [[4.548, 9.423, 6.361], [9.825, 3.521, 9.41], [1.286, 8.733, 8.97], [0.533, 2.523, 9.841], [5.284, 1.95, 15.93], [4.631, 10.102, 9.769], [8.358, 1.677, 8.532], [8.595, 7.397, 7.825], [8.01, 4.345, 7.637], [4.218, 6.397, 10.368], [7.079, 8.586, 5.872], [0.083, 1.432, 10.932], [4.397, 6.359, 8.748], [4.321, 5.8, 7.252], [5.171, 9.327, 11.135], [3.25, 0.774, 12.295], [8.835, 8.659, 9.974], [7.759, 4.915, 12.134], [9.026, 5.848, 11.637], [0.946, 1.65, 8.514], [9.366, 7.33, 9.214], [2.76, 8.645, 8.283], [5.991, 1.599, 9.77], [3.732, 3.542, 13.47], [8.089, 6.135, 5.646], [7.242, 4.876, 6.292], [6.806, 9.253, 11.491], [4.394, 1.234, 9.633], [4.394, 10.117, 12.348], [6.336, 0.711, 5.39], [4.522, 7.868, 10.949], [2.693, 5.946, 10.817], [6.229, 2.314, 7.429], [6.084, 6.574, 13.372], [2.439, 4.317, 12.816], [0.662, 1.818, 6.903], [0.393, 9.435, 6.296], [3.767, 2.085, 8.363], [6.037, 2.273, 5.831], [2.039, 2.406, 6.327], [8.977, 3.139, 8.1], [6.831, 1.205, 8.43], [0.483, 10.465, 11.494], [0.237, 0.528, 5.997], [6.647, 10.227, 7.808], [4.456, 2.57, 5.69], [3.451, 2.866, 6.946], [8.417, 8.809, 11.533], [1.895, 8.942, 5.854], [1.65, 4.856, 11.466], [9.952, 2.892, 6.818], [6.951, 3.549, 5.32], [3.434, 4.455, 7.228], [9.718, 8.455, 5.702], [8.378, 7.651, 6.238], [3.408, 1.567, 10.865], [1.589, 3.592, 10.45], [3.227, 8.516, 6.709], [9.588, 9.84, 12.092], [0.114, 5.352, 11.886], [1.73, 0.232, 12.524], [3.613, 6.975, 6.381], [5.225, 4.017, 13.051], [5.386, 5.474, 11.009], [6.135, 9.835, 6.311], [8.894, 6.022, 10.026], [0.512, 7.299, 9.147], [9.331, 7.306, 17.202], [0.296, 9.447, 7.909], [5.799, 5.492, 6.686], [6.156, 5.254, 12.43], [1.22, 9.536, 10.362], [1.468, 0.099, 23.15], [5.303, 8.853, 22.671], [7.442, 0.048, 17.145], [0.1, 0.102, 24.623], [1.165, 7.055, 20.958], [9.305, 1.848, 24.251], [1.468, 7.099, 23.149], [9.305, 8.847, 24.253], [4.733, 9.35, 15.66], [8.721, 7.354, 12.244], [4.07, 3.606, 20.848], [3.551, 8.412, 19.821], [5.348, 7.102, 24.629], [7.759, 7.096, 18.653], [8.16, 0.098, 24.679], [5.304, 5.28, 20.619], [2.58, 1.849, 22.867], [10.332, 5.366, 20.433], [1.27, 3.515, 20.866], [8.03, 8.634, 14.892], [0.101, 7.101, 24.624], [8.16, 3.599, 24.678], [4.053, 8.847, 24.254], [6.717, 7.099, 23.156], [2.022, 8.759, 14.773], [0.053, 5.354, 22.666], [2.645, 10.436, 19.42], [7.828, 1.849, 22.867], [9.194, 7.089, 20.274], [9.155, 0.164, 20.762], [7.724, 3.572, 19.264], [1.468, 3.599, 23.15], [5.27, 8.999, 20.579], [8.159, 7.098, 24.68], [5.349, 0.1, 24.628], [7.829, 5.35, 22.866], [6.701, 5.4, 19.166], [4.998, 1.785, 20.55], [7.831, 8.848, 22.867], [5.349, 3.6, 24.63], [4.052, 5.348, 24.256], [3.491, 3.826, 15.08], [9.233, 3.616, 20.665], [4.053, 1.847, 24.256], [7.709, 0.177, 19.298], [6.061, 7.121, 21.086], [0.054, 8.853, 22.667], [5.302, 5.353, 22.672], [5.656, 5.119, 15.562], [0.1, 3.6, 24.622], [2.908, 3.6, 24.678], [6.495, 0.182, 21.023], [1.226, 0.045, 21.053], [10.375, 1.801, 20.565], [6.554, 3.595, 21.007], [6.718, 0.098, 23.156], [9.111, 5.029, 18.464], [4.377, 3.991, 17.831], [1.193, 5.32, 18.937], [2.908, 0.098, 24.678], [2.248, 7.104, 19.107], [0.053, 1.854, 22.665], [2.582, 8.849, 22.863], [9.168, 9.357, 18.623], [9.304, 5.348, 24.252], [6.716, 3.599, 23.156], [5.302, 1.854, 22.672], [2.69, 3.787, 19.348], [6.844, 8.781, 19.305], [2.907, 7.098, 24.677], [10.303, 8.899, 20.425], [2.58, 5.349, 22.865], [0.915, 1.142, 18.958], [1.816, 3.005, 17.488], [4.818, 10.33, 18.677], [3.937, 0.109, 21.033], [8.957, 9.244, 16.527], [3.363, 1.864, 19.283], [10.226, 0.204, 16.119], [5.53, 3.703, 16.545], [2.999, 8.903, 16.138], [0.942, 5.822, 15.876], [2.898, 7.415, 17.137], [5.509, 0.233, 16.898], [7.173, 3.607, 17.174], [6.483, 1.904, 19.08], [10.268, 3.343, 15.981], [2.544, 10.29, 17.145], [9.607, 5.386, 16.525], [8.396, 5.466, 15.025], [3.636, 5.708, 19.605], [6.682, 7.26, 16.991], [1.19, 8.85, 19.005], [7.044, 6.898, 15.076], [1.724, 4.072, 15.852], [0.056, 1.75, 17.272], [9.062, 1.948, 18.708], [3.557, 1.937, 13.375]]}, "structure_after_r2SCAN": {"cell_angstrom": [10.5, 10.5, 30.0], "elements": "O O Si Si O O O O O Si O O O Si Si Si O O Si O Si O O Si O Si O Si O O O O O O O Si Si O Si O Si Si Si O O O Si Si O Si O O O O Si O O Si O O O O O O Si O O O O O Si O Hf O O O O Hf Hf Hf O O O O O Hf O Hf O Hf O O O O Hf Hf O O Hf O O O Hf Hf Hf O O O O Hf O O Hf O O Hf Hf O O O O O O O O Hf O Hf O O O O Hf O O O Hf Hf O Hf O O Hf O O O O O Sn O O Mo Mo O O Sn O O O O Sn O O O O Sn Sn Sn O O", "tags": "01011100010100111110101100111011011000000010000101000001101110110101001122121222111121212111222212121112122211222112112212211112111212212221121211111111111111111111111111", "positions_angstrom": [[4.548, 9.423, 6.361], [9.827, 3.511, 9.412], [1.286, 8.733, 8.97], [0.551, 2.533, 9.839], [5.404, 1.899, 15.915], [4.654, 10.104, 9.77], [8.358, 1.677, 8.532], [8.595, 7.397, 7.825], [8.01, 4.345, 7.637], [4.267, 6.402, 10.368], [7.079, 8.586, 5.872], [0.143, 1.447, 10.95], [4.397, 6.359, 8.748], [4.321, 5.8, 7.252], [5.212, 9.327, 11.13], [3.294, 0.773, 12.299], [8.86, 8.662, 9.977], [7.824, 4.908, 12.137], [9.084, 5.849, 11.639], [0.946, 1.65, 8.514], [9.37, 7.33, 9.213], [2.76, 8.645, 8.283], [5.996, 1.612, 9.768], [3.799, 3.536, 13.449], [8.089, 6.135, 5.646], [7.242, 4.876, 6.292], [6.844, 9.245, 11.489], [4.403, 1.236, 9.628], [4.447, 10.126, 12.346], [6.336, 0.711, 5.39], [4.545, 7.875, 10.957], [2.752, 5.941, 10.822], [6.229, 2.314, 7.429], [6.167, 6.559, 13.382], [2.497, 4.285, 12.789], [0.662, 1.818, 6.903], [0.393, 9.435, 6.296], [3.767, 2.085, 8.363], [6.037, 2.273, 5.831], [2.039, 2.406, 6.327], [8.977, 3.139, 8.1], [6.831, 1.205, 8.43], [0.527, 10.473, 11.5], [0.237, 0.528, 5.997], [6.647, 10.227, 7.808], [4.456, 2.57, 5.69], [3.451, 2.866, 6.946], [8.459, 8.816, 11.538], [1.895, 8.942, 5.854], [1.704, 4.854, 11.456], [9.952, 2.892, 6.818], [6.951, 3.549, 5.32], [3.434, 4.455, 7.228], [9.718, 8.455, 5.702], [8.378, 7.651, 6.238], [3.427, 1.564, 10.867], [1.613, 3.607, 10.423], [3.227, 8.516, 6.709], [9.625, 9.854, 12.087], [0.173, 5.361, 11.877], [1.779, 0.224, 12.53], [3.613, 6.975, 6.381], [5.285, 4.007, 13.006], [5.462, 5.505, 10.996], [6.135, 9.835, 6.311], [8.915, 6.024, 10.033], [0.512, 7.299, 9.147], [9.486, 7.249, 17.206], [0.296, 9.447, 7.909], [5.799, 5.492, 6.686], [6.223, 5.255, 12.417], [1.241, 9.543, 10.358], [1.585, 0.027, 23.165], [5.42, 8.781, 22.686], [7.566, -0.021, 17.15], [0.217, 0.031, 24.638], [1.308, 6.98, 20.963], [9.422, 1.777, 24.266], [1.584, 7.027, 23.164], [9.422, 8.776, 24.268], [4.856, 9.319, 15.674], [8.784, 7.36, 12.237], [4.195, 3.543, 20.859], [3.69, 8.35, 19.805], [5.465, 7.03, 24.644], [7.909, 7.03, 18.66], [8.277, 0.027, 24.694], [5.433, 5.215, 20.632], [2.697, 1.777, 22.882], [10.476, 5.296, 20.446], [1.4, 3.45, 20.876], [8.16, 8.583, 14.911], [0.218, 7.03, 24.639], [8.277, 3.528, 24.692], [4.169, 8.776, 24.269], [6.834, 7.027, 23.17], [2.137, 8.759, 14.788], [0.17, 5.283, 22.681], [2.778, 10.375, 19.442], [7.945, 1.778, 22.882], [9.34, 7.019, 20.272], [9.28, 0.107, 20.768], [7.85, 3.51, 19.268], [1.585, 3.527, 23.165], [5.398, 8.919, 20.595], [8.276, 7.026, 24.695], [5.465, 0.029, 24.643], [7.946, 5.278, 22.881], [6.846, 5.344, 19.19], [5.135, 1.721, 20.574], [7.948, 8.777, 22.882], [5.466, 3.529, 24.644], [4.169, 5.277, 24.27], [3.593, 3.837, 15.057], [9.358, 3.559, 20.67], [4.17, 1.776, 24.271], [7.832, 0.101, 19.307], [6.184, 7.047, 21.1], [0.17, 8.782, 22.682], [5.419, 5.282, 22.687], [5.784, 5.071, 15.533], [0.217, 3.529, 24.637], [3.024, 3.528, 24.692], [6.62, 0.114, 21.026], [1.354, -0.018, 21.066], [10.494, 1.744, 20.586], [6.678, 3.527, 21.012], [6.834, 0.026, 23.171], [9.243, 4.968, 18.458], [4.53, 3.939, 17.832], [1.325, 5.245, 18.933], [3.025, 0.027, 24.693], [2.385, 7.04, 19.107], [0.17, 1.782, 22.68], [2.698, 8.778, 22.878], [9.304, 9.296, 18.629], [9.421, 5.277, 24.267], [6.833, 3.528, 23.17], [5.418, 1.783, 22.686], [2.83, 3.714, 19.368], [6.99, 8.702, 19.338], [3.024, 7.027, 24.692], [10.437, 8.84, 20.448], [2.697, 5.278, 22.88], [1.043, 1.101, 18.984], [1.986, 2.914, 17.474], [4.958, 10.255, 18.659], [4.075, 0.038, 21.039], [9.09, 9.182, 16.546], [3.514, 1.794, 19.295], [10.35, 0.153, 16.149], [5.662, 3.658, 16.528], [3.111, 8.88, 16.156], [1.08, 5.763, 15.882], [3.0, 7.38, 17.133], [5.644, 0.197, 16.894], [7.289, 3.574, 17.18], [6.614, 1.838, 19.086], [10.395, 3.28, 16.005], [2.629, 10.245, 17.173], [9.734, 5.341, 16.523], [8.541, 5.443, 15.007], [3.772, 5.642, 19.607], [6.823, 7.199, 17.0], [1.316, 8.784, 19.031], [7.16, 6.85, 15.08], [1.838, 4.011, 15.873], [0.193, 1.693, 17.296], [9.193, 1.895, 18.708], [3.617, 1.928, 13.38]]}, "run_times": ["melt and quench of 2 cells with the learned potential PET-MAD, 64 runs (170 atoms): 3,435 to 5,877 s each on 4 vCPUs (AMD EPYC, Intel Xeon).", "r²SCAN relaxation, 128 runs (170 atoms): 149 to 1,060 s each on 16 vCPUs (AMD EPYC, Intel Xeon).", "HSE06 single point, 3 runs (170 atoms): 478 to 799 s each on 16 vCPUs (AMD EPYC, Intel Xeon)."]}